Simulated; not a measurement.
{"formula": "Na3Hg2", "space_group": "P4_2/mnm", "property": "plasma frequency and Fermi velocity", "method": {"name": "r²SCAN", "program": "The DFT code and BoltzTraP2 26.3.1", "known_error": "In our tests on 28 metals, its plasma frequencies missed the measured ones by 13% in the median and were mostly too high, most of all in the magnets Fe and FeSn, at 1.7 and 2.6 times the measured."}, "notes": ["BoltzTraP2 interpolated the bands from 684 irreducible k-points. The sums over the Fermi surface are at 300 K, without spin–orbit coupling. The plasma frequency is Drude's, unscreened. All electrons are taken to have one mean free path λ, which isn't calculated. Correlations that make electrons heavier are left out."], "structure": {"cell": {"a": 8.849, "c": 6.914}, "sites": [["Na", "4c", 0, 0.5, 0], ["Na", "4f", 0.1251, 0.1251, 0], ["Na", "4g", 0.3468, 0.6532, 0], ["Hg", "8j", 0.3422, 0.3422, 0.2159]], "relaxed_in": "r²SCAN", "starting_structure": "a calculated one from the Materials Project"}, "values": {"plasma_frequency_eV": 3.93, "rms_fermi_velocity_1e5_m_per_s": 6.51, "resistivity_times_mean_free_path_1e-16_ohm_m2": 22.0, "lowest_plasma_frequency_eV": 3.26, "highest_plasma_frequency_eV": 5.0, "resistivity_times_mean_free_path_along_best_axis_1e-16_ohm_m2": 14.2, "resistivity_times_mean_free_path_along_worst_axis_1e-16_ohm_m2": 30.4}, "ground_state": {"method": "r²SCAN", "program": "dft", "energy_above_hull_meV_per_atom": 53, "magnetic_order": "none"}, "notes_on_the_results": {"notes": ["The plasma frequency is 3.26 eV in the ab plane and 5.00 along c, with a root mean square of 3.93. On their own k-mesh, these sums have 0.38 states per eV and atom at the Fermi level.", "The resistivity times λ is 30.4 × 10⁻¹⁶ Ω m² in the ab plane and 14.2 along c, with a harmonic mean of 22.0.", "The remaining notes are on the crystal's structure and ground state.", "The crystal lies 53 meV per atom above another structure of this formula, a measured one (COD 2209338) in space group P4_2/mnm too but with its atoms arranged differently."]}, "run_times": {"this_property": ["r²SCAN single point with band energies, 9 runs (20 atoms, 96 k-points): from 12 s (bands at 26 k-points) to 61 s (bands at 684 k-points) on 16 vCPUs (AMD EPYC), summing to 5.2 min.", "BoltzTraP2, band interpolation and Boltzmann transport, 5 runs (20 atoms, 10 bands): from 4 s (26 irreducible k-points) to 8 s (684 irreducible k-points) on 4 vCPUs (AMD EPYC), summing to 27 s.", "Together these used 86 vCPU-minutes."]}}